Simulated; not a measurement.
{"formula": "Fe2IrSi", "space_group": "F-43m", "property": "magnetic moments under pressure", "method": {"name": "r²SCAN, from cells of slightly less and more volume with the shape and atoms relaxed, at 0 K", "program": "dft", "known_error": "In our tests of r²SCAN on three strongly magnetic metals, the net moment's fall with pressure was within 12% of the measured one in two of them, but three times too small in YFe₂, and in 29 crystals whose d ln m/d ln V was 1 or more, another meta-GGA found no magnetic order in half, and typically differed by a factor of two in the rest."}, "notes": ["The values leave out spin–orbit coupling.", "The remaining notes are on the crystal's structure and ground state.", "r²SCAN puts the magnetic metals Cr, Fe and Co too low in energy beside many of their compounds, so one that has been made can seem unstable, most of all where that element is among its competing phases.", "r²SCAN can give a metal moments that are too large, or that the real one lacks, and can choose the wrong order."], "values": {"log_moment_slope_with_log_volume": 0.8, "hydrostatic_bulk_modulus_GPa": 235}, "structure": {"cell": {"a": 5.798}, "sites": [["Fe", "4a", 0, 0, 0], ["Fe", "4c", 0.25, 0.25, 0.25], ["Ir", "4b", 0.5, 0.5, 0.5], ["Si", "4d", 0.75, 0.75, 0.75]], "relaxed_in": "r²SCAN", "starting_structure": "a calculated one, made by putting other elements into a structure from the Materials Project or the Crystallography Open Database and relaxing it with the learned potential PET-OMat"}, "ground_state": {"method": "r²SCAN", "program": "dft", "energy_above_hull_meV_per_atom": 29, "magnetic_order": "ferromagnetic"}, "notes_on_the_results": {"notes": ["With 2% less and more volume (steps of 0.02 in ln V), and the shape and atoms relaxed, in the same magnetic order, the pressure changes by +5.02 and −4.40 GPa, which is a bulk modulus of 235 GPa.", "The integral of the spin density's size, which is 1.43 μB per atom, changes by −1.37% when squeezed and by +1.83% when stretched, so d ln m/d ln V is 0.80. The net moment changes by −0.051 and +0.082 μB per formula unit.", "The remaining notes are on the crystal's structure and ground state.", "The crystal lies 29 meV per atom above another structure of this formula, one from our own calculations in space group P4/nmm."]}, "run_times": {"this_property": ["r²SCAN relaxation in a fixed cell, 3 runs (4 atoms, 16×16×16 k-mesh, spin-polarised, 1 step): 8 to 10 s each on 16 vCPUs (AMD EPYC), summing to 28 s."]}}